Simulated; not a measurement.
{"formula": "CrPd14In", "space_group": "P4/mmm", "property": "plasma frequency and Fermi velocity", "method": {"name": "r²SCAN", "program": "The DFT code and BoltzTraP2 26.3.1", "known_error": "In our tests on 28 metals, its plasma frequencies missed the measured ones by 13% in the median and were mostly too high, most of all in the magnets Fe and FeSn, at 1.7 and 2.6 times the measured."}, "notes": ["BoltzTraP2 interpolated the bands from 10115 irreducible k-points. The sums over the Fermi surface are at 300 K, without spin–orbit coupling. The plasma frequency is Drude's, unscreened. All electrons are taken to have one mean free path λ, which isn't calculated. Correlations that make electrons heavier are left out.", "These are the figures of the magnetic order that is given, and can change much with that order.", "The remaining notes are on the crystal's structure and ground state.", "r²SCAN puts the magnetic metals Cr, Fe and Co too low in energy beside many of their compounds, so one that has been made can seem unstable, most of all where that element is among its competing phases.", "r²SCAN can give a metal moments that are too large, or that the real one lacks, and can choose the wrong order."], "caution": "The crystal's structure or ground state is in some doubt; see the notes after the results.", "values": {"plasma_frequency_eV": 4.34, "rms_fermi_velocity_1e5_m_per_s": 2.93, "resistivity_times_mean_free_path_1e-16_ohm_m2": 9.27, "lowest_plasma_frequency_eV": 3.98, "highest_plasma_frequency_eV": 4.51, "resistivity_times_mean_free_path_along_best_axis_1e-16_ohm_m2": 8.71, "resistivity_times_mean_free_path_along_worst_axis_1e-16_ohm_m2": 10.6, "spin_polarisation_of_current_percent": 5}, "structure": {"cell": {"a": 5.558, "c": 7.838}, "sites": [["Cr", "1a", 0, 0, 0], ["Pd", "1b", 0, 0, 0.5], ["Pd", "1d", 0.5, 0.5, 0.5], ["Pd", "2e", 0, 0.5, 0.5], ["Pd", "2f", 0, 0.5, 0], ["Pd", "8r", 0.2474, 0.2474, 0.2489], ["In", "1c", 0.5, 0.5, 0]], "relaxed_in": "r²SCAN", "starting_structure": "a calculated one from the Alexandria database"}, "ground_state": {"method": "r²SCAN", "program": "dft", "energy_above_hull_meV_per_atom": 14, "magnetic_order": "ferromagnetic", "kind_of_order_is_decided_in_this_method": false}, "notes_on_the_results": {"notes": ["The plasma frequency is 4.51 eV in the ab plane and 3.98 along c, with a root mean square of 4.34.", "The resistivity times λ is 8.71 × 10⁻¹⁶ Ω m² in the ab plane and 10.6 along c, with a harmonic mean of 9.27.", "The mean plasma frequency is 3.14 eV for the majority spin and 2.99 eV for the minority spin, which add in squares. In these sums the two spins have 0.86 and 0.40 states per eV and atom, with root-mean-square velocities of 2.57 and 3.60 × 10⁵ m/s. With one relaxation time, the current's spin polarisation is 5%, in favour of the majority spin.", "The remaining notes are on the crystal's structure and ground state.", "The magnetic order is undecided, since the lowest states are too close to rank with confidence."]}, "run_times": {"this_property": ["r²SCAN single point with band energies, 77 runs (16 atoms, 864 k-points, spin-polarised): from 37 s (bands at 40 k-points) to 3.9 min (bands at 234 k-points) on 16 vCPUs, summing to 1.8 h.", "BoltzTraP2, band interpolation and Boltzmann transport, 5 runs (16 atoms, 39 bands): from 9 s (40 irreducible k-points) to 71 s (1,404 irreducible k-points) on 4 vCPUs (AMD EPYC), summing to 2.7 min.", "BoltzTraP2, band interpolation and Boltzmann transport, 2 runs (16 atoms, 39 bands): 1.8 min (3,672 irreducible k-points) and 11 min (10,115 irreducible k-points) on 32 vCPUs (AMD EPYC).", "Together these used 35 vCPU-hours."]}}